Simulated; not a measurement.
{"formula": "MgGa2O4", "space_group": "P4_122", "property": "refractive index and optical absorption", "method": {"name": "r²SCAN by independent particles, moved to HSE06's gap, without excitons, local fields, phonons or spin–orbit coupling", "program": "dft", "known_error": "In our tests on 54 crystals with direct gaps over 1.2 eV, it missed the refractive index measured below the gap by 3% on average, while Abbe numbers were about a quarter too high, and absorption near the edge was often only half the measured."}, "notes": ["The remaining notes are on the crystal's structure and ground state.", "The gap in r²SCAN is typically 20 to 30% too narrow, by our tests."], "values": {"refractive_index_at_long_wavelengths": 1.82, "electronic_permittivity": 3.31, "refractive_index_at_589_nm": 1.84, "birefringence_at_long_wavelengths": 0.001, "birefringence_at_589_nm": 0.001, "abbe_number": 47, "onset_of_direct_absorption_at_1_per_μm_eV": 4.91, "onset_above_band_gap_eV": 0.15, "onset_of_direct_absorption_at_10_per_μm_eV": 5.54, "direct_absorption_at_589_nm_per_μm": 0, "efficiency_of_an_ideal_solar_cell_0.5_μm_thick_by_direct_absorption_percent": 0.0}, "measured": ["Measured on MgGa2O4 (spinel, Fd-3m): refractive index 1.88 (single crystal, at 600 nm, ellipsometry).", "Measured on MgGa2O4 (spinel, Fd-3m): refractive index 2 (single crystal, at 300 nm, ellipsometry)."], "structure": {"cell": {"a": 5.85, "c": 8.263}, "sites": [["Mg", "4a", 0, 0.2448, 0], ["Ga", "4b", 0.5, 0.2427, 0], ["Ga", "4c", 0.2534, 0.2534, 0.375], ["O", "8d", 0.0106, 0.2579, 0.7509], ["O", "8d", 0.258, 0.4865, 0.9899]], "relaxed_in": "r²SCAN", "starting_structure": "a calculated one from the Open Quantum Materials Database"}, "ground_state": {"method": "r²SCAN", "program": "dft", "energy_above_hull_meV_per_atom": 0, "magnetic_order": "none"}, "notes_on_the_results": {"notes": ["Every transition is moved up by 1.08 eV, which makes the least direct gap 4.90 eV, as in HSE06. The band gap in HSE06 is 4.76 eV, and without phonons nothing is absorbed between the two.", "The transition across r²SCAN's least direct gap, at Γ, is allowed: its Kane energy 2|p|²/m is 6.9 eV, as a mean over polarisations (6.0 across c and 8.9 along c). That is summed over the 3 transitions within about 0.03 eV of the lowest. Another strong transition lies only 0.08 eV higher, and isn't counted.", "The polarisations' onsets lie close together: their spread, from where one reaches 1 per μm to where all do, is 0.01 eV.", "Up to 12 eV, the mean ε₂, smoothed, has a peak of 3.6 at 10.9 eV.", "The onsets share the error of HSE06's gap. In our tests on crystals other than halides to which it gave 4 to 6 eV, HSE06 missed 14 measured band gaps by 0.4 eV on average, nearly always too narrow, and 28 edges of absorption by as much, either way."]}, "run_times": {"this_property": ["HSE06 single point (28 atoms, 32 k-points): 48 s on 16 vCPUs (AMD EPYC).", "r²SCAN single point with independent-particle optics, 2 runs (28 atoms, 64 k-points): 29 s (1 k-point for the optics, 43 empty bands) and 9.8 min (69 empty bands) on 4 vCPUs (AMD EPYC).", "Together these used 54 vCPU-minutes."]}}